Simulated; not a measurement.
{"material": "amorphous Hf₆₅Si₂₂Y₁₃ oxide", "nominal_atomic_percent": {"Hf": 22.15, "O": 65.93, "Si": 7.5, "Y": 4.43}, "how_its_cells_were_made": "The learned potential PET-MAD-S 1.6 cooled 6 melts of about 99 atoms (starting temperature 3900 to 4500 K) at 85 to 99 K/ps, with its pressure corrected to DFT's, to 45% of their starting temperature, and then to 300 K in a few ps. VASP, in r²SCAN+rVV10 without spin, then relaxed each glass's atoms and volume at 0 K. Springs kept the hot anions from pairing. So fast a quench leaves more disorder than a real glass has, and the composition may really crystallise or unmix.", "cell": "Number 6 of 6. One cell's values scatter about the glass's.", "atoms_in_the_cell": {"Hf": 22, "O": 66, "Si": 8, "Y": 4}, "structure": {"method": "A learned potential's quench, last relaxed in r²SCAN+rVV10 by our DFT code.", "cubic_cell_side_angstrom": 10.824, "positions_angstrom": {"Hf": [[8.65, 2.18, 7.22], [6.65, 4.25, 8.85], [9.99, 3.35, 10.56], [9.53, 0.1, 9.64], [1.11, 4.39, 5.57], [5.56, 1.46, 5.23], [8.62, 10.45, 2.37], [3.27, 3.04, 10.58], [2.46, 10.4, 10.3], [6.49, 5.24, 3.96], [5.85, 9.03, 3.58], [6.09, 10.06, 0.23], [9.33, 5.25, 2.95], [2.21, 1.27, 4.22], [5.45, 9.33, 6.9], [9.47, 2.33, 4.05], [7.76, 8.17, 8.71], [5.21, 1.17, 8.85], [0.29, 8.04, 8.8], [8.41, 10.13, 5.58], [8.65, 5.98, 6.6], [6.59, 6.52, 1.03]], "O": [[10.48, 5.35, 6.43], [6.89, 2.08, 8.24], [8.15, 3.84, 4.06], [8.01, 3.45, 10.27], [4.84, 3.07, 9.37], [0.53, 1.58, 2.94], [4.51, 3.3, 1.3], [7.23, 4.87, 2.03], [10.01, 8.97, 5.78], [8.76, 6.78, 1.32], [10.1, 2.04, 8.83], [6.56, 10.42, 2.19], [6.77, 8.12, 10.59], [4.94, 3.02, 6.31], [9.38, 8.97, 9.56], [7.32, 6.24, 8.36], [2.11, 0.5, 1.19], [10.04, 9.22, 1.58], [9.57, 7.3, 7.87], [2.64, 4.8, 9.95], [0.22, 7.39, 10.73], [4.85, 5.07, 8.03], [4.04, 0.58, 4.26], [4.54, 5.03, 3.35], [1.74, 6.5, 8.39], [4.36, 10.28, 9.88], [3.17, 5.08, 6.06], [2.74, 8.42, 10.77], [6.31, 10.34, 5.21], [4.6, 8.45, 5.16], [9.69, 3.88, 1.58], [4.72, 0.41, 7.01], [7.91, 9.1, 3.79], [2.77, 1.43, 9.32], [1.22, 0.07, 5.73], [6.51, 9.93, 8.72], [5.86, 1.22, 10.82], [4.31, 7.97, 7.82], [0.76, 10.18, 9.18], [10.3, 2.44, 6.01], [1.41, 8.6, 6.98], [1.32, 2.92, 0.57], [4.48, 6.76, 0.83], [8.1, 10.71, 0.18], [1.58, 6.22, 4.59], [2.08, 2.5, 5.69], [8.3, 6.24, 4.59], [2.54, 7.51, 2.44], [10.74, 4.11, 3.95], [5.63, 2.75, 3.55], [2.85, 2.91, 3.24], [7.75, 1.55, 5.49], [1.38, 8.74, 4.32], [1.47, 3.82, 7.77], [10.78, 4.87, 9.63], [7.35, 8.5, 6.71], [8.12, 4.14, 7.29], [8.97, 0.12, 7.56], [5.98, 5.32, 10.4], [10.39, 1.18, 0.46], [0.0, 6.92, 2.61], [5.85, 5.44, 5.81], [4.56, 9.16, 1.78], [9.53, 0.22, 4.15], [8.38, 1.64, 2.42], [6.19, 7.13, 2.98]], "Si": [[0.72, 9.35, 5.71], [4.28, 3.52, 2.91], [1.34, 7.33, 3.48], [4.64, 4.59, 6.5], [3.54, 7.98, 1.3], [0.87, 1.56, 1.36], [10.14, 7.67, 1.2], [1.37, 4.98, 8.88]], "Y": [[4.11, 6.52, 9.47], [1.16, 1.63, 7.48], [3.02, 7.29, 6.13], [6.88, 2.71, 1.31]]}}, "density": {"method": "The volume that VASP's r²SCAN+rVV10 gave after the learned potential's quench.", "known_error": "It was 4% from the measured density (root mean square) in 45 oxide glasses and dense films.", "g_per_cm3": 7.28}, "thermal_conductivity": {"method": "Calculated by the harmonic theory of Allen and Feldman, in r²SCAN+rVV10 without spin, by our plane-wave PAW DFT code. That relaxed the cell's atoms again at its volume, to 0.003 eV/Å, and found its force constants by perturbation theory, at 500 eV and Γ. They were interpolated to 4×4×4 wavevectors, with the long-ranged forces of the Born charges. A mode's diffusivity sums its couplings to the others by the heat flux, and we gave that sum's delta function a Gaussian's standard deviation of 1.2 meV, which is four spacings of the lower half of the modes. The modes have Bose–Einstein statistics, and the structure is frozen at every temperature. Anharmonicity, the long free paths of sound waves, any electrons' heat and a film's interfaces are left out.", "known_error": "It usually reads low, and it failed its check on films. For about 55 bulk oxide glasses at room temperature, it gave a median 0.8 of the measured value, and 0.65 to 1.1 for eight in ten. About a quarter of those were measured as diffusivities, which we multiplied by our own heat capacities. For 19 oxide and nitride films the median was 0.8 too, but that range was 0.5 to 1.6, and it predicted the changes between one laboratory's films no better than assuming none. In–Zn and In–Ga–Zn oxides read 0.45 to 0.75, and no oxide of Hf or Zr could be checked. Other temperatures are nearly unchecked, and the cold values can be much lower still, as Si₃N₄'s was at 100 K.", "at_300_k_w_per_m_k": 0.747, "along_x_y_and_z_at_300_k_w_per_m_k": [0.709, 0.743, 0.789], "by_temperature_w_per_m_k": {"100 K": 0.385, "150 K": 0.521, "200 K": 0.622, "250 K": 0.694, "300 K": 0.747, "400 K": 0.815, "500 K": 0.853, "600 K": 0.877}}, "dielectric_response": {"method": "Perturbation theory in r²SCAN+rVV10 by our DFT code, on a shifted 2×2×2 mesh, with the ions' part from the harmonic modes at Γ. One soft mode can dominate that part in a cell.", "known_error": "These weren't themselves checked against measurements. In 356 oxide cells both constants were a median 2% above those of a method in VASP, whose static constant erred by about 25% against measured oxides. That one was 1.6 to 1.8 times too high for five of nine films with much La or Zr, and only 0.4 to 0.6 of the four highest measured constants, those of Nb₂O₅, SrTa₂O₆, LaLuO₃ and a bismuth borate.", "electronic_dielectric_constant": 3.79, "static_dielectric_constant": 15.1, "mean_born_charges_e": {"Hf": 4.83, "O": -2.27, "Si": 3.53, "Y": 3.91}}, "run_times": ["r²SCAN+rVV10 relaxation, perturbation theory with a field and Allen–Feldman sums in our DFT code (100 atoms): 835 s on 16 vCPUs (AMD EPYC)."]}